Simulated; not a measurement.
{"title": "A matched pair for the selective deposition of W: WCl₅, with Hacac as the inhibitor, on W(110) and on SiO₂", "precursor": "WCl₅ [tungsten pentachloride]", "inhibitor": "Hacac [acetylacetone (enol)]", "co-reactant": "H₂ [hydrogen]", "series": ["Selective deposition: each precursor, after Hacac [acetylacetone (enol)], on two surfaces. The first is bare W(110), and the second is amorphous SiO₂ with 4.1 OH per nm²", "Selective deposition: WCl₅ [tungsten pentachloride], after each inhibitor, on two surfaces. The first is bare W(110), and the second is amorphous SiO₂ with 4.1 OH per nm²"], "method": "Plane-wave PAW DFT, on periodic slabs. Learned potentials quenched any glass and proposed the poses and paths, and r²SCAN+rVV10 refined the lowest, so it gives the structures, bond lengths and charges. The other functionals' energies are single points on those structures, with hybrids only where the slab has a gap. A lower pose or path may exist, and only a few sorts of first reaction were searched. On a layer those were up to three sorts at what is left of the surface, and one attack on the inhibitor.", "known_errors": "Such calculations failed our test of whether they predict a measured selectivity. A kinetic rule, which we fixed beforehand, turned their energies into a call of growth on one surface, on the other, or with no selectivity. It was right for 22 of 50 published cases (44%), where always saying “no selectivity” is right for 25. Of the 25 selective cases it got 6 and had 3 backwards, and it called 9 of the other 25 selective. Where all the functionals agreed it was right for 19 of 38. On 24 further cases it got 11, as does that same guess. This tests the slabs, the energies and that rule together, and says nothing of any one energy's accuracy. The simpler comparisons of rates that are given here weren't tested themselves, and neither they nor the methods' agreement should be read as a forecast of whether or where a film grows. Each surface is one small, ideal patch, which is taken to stay as it is. A rate is that of the most reactive site that was found, however scarce, so a face with few such sites can seem as reactive as one with many. Steps, grain boundaries, dirt, later reactions, the precursor's decomposition in the gas and the growth of nuclei are left out, so a ratio of first steps' rates isn't a film's selectivity. This method's transition states missed our check against measurements: r²SCAN+rVV10 put 18 of 19, mostly of small molecules on silicon and metals, lower against the gas than experiments do, and was off by 0.38 eV on average (76% of their mean size, or 3.7 decades in a rate at 250 °C), and rev-vdW-DF2 by 0.30 eV (59%). A second check judged r²SCAN+rVV10's mean errors by pass marks that we fixed beforehand. Its measurements are mostly of small molecules, and its desorptions mostly of weakly bound ones, near 200 K. The 55 free-energy barriers to desorption from metals were 22% off, mostly too high, which passes, but is no better than guessing one value for all (rev-vdW-DF2 was 30% off, mostly too low, and misses). Without Au and Ag r²SCAN+rVV10's error is 32%, which would miss. The 31 on bare oxides and graphite were 18% off, which passes (rev-vdW-DF2 was 29% off, and misses). The 20 prefactors of desorption were 1.5 decades off, mostly too high, which only just passes, but is no better than guessing one value for all. The 16 free-energy barriers to a first reaction on metals were 26% off, mostly too low, which misses (rev-vdW-DF2 was 26% off, mostly too low, and misses). The 14 free-energy barriers to a layer's decomposition on metals were 51% off, mostly too high, which misses, and is no better than guessing one value for all (rev-vdW-DF2 was 50% off, and misses). The worst was four times too high, in a perfect layer that left its fragments no free site, and 3 more layers gave no value. The 10 chances that a precursor reacts at a collision were 4.2 decades off, too high in 8, which misses, and is no better than guessing one value for all (rev-vdW-DF2 was 4.0 decades off, too high in 8, and misses). About half of those references are our estimates from the dose that saturates a face, whereas the calculation is for its best site. The 12 chances that H₂ or CH₄ reacts at a collision with a metal were 1.6 decades off, too high in 12, which passes (rev-vdW-DF2 was 1.0 decades off, too high in 10, and passes). The 43 full layers' densities were 27% off, which misses. On metals the outcome was right for 42 of 43 molecules that react on heating, and 18 of 27 that leave whole, which misses. Another 5 of its slowest cases hadn't ended. No rate was checked for a precursor of Mo, Ru or Hf, on a native oxide, or for any precursor on a layer. The SiO₂ slab isn't in its lowest form. The values here count from the slab as it was prepared, unless they say otherwise.", "definitions": "Energies are electronic ones, in eV, with no zero-point term. A binding energy, a top and a reaction energy count from the surface and the molecule apart, and are negative where they lie lower. A reaction's top is its highest saddle, or what stands in for one, and its products may lie higher still. Its barrier is that top above the whole molecule's bound state, as it's given. No barrier was searched between that state and the gas or a path's start, so the desorption barrier is taken as the binding's size. A reaction's values are those of the site where its path was followed, and its product may lie lower at another. A table of the fastest reaction's rates takes each method's own fastest at each temperature. But on a layer each reaction's way in from the gas was followed too, and gives the top where it's the harder step. A layer's loss counts from the intact layer, with any co-reactant apart. It's that of one of the better-held molecules, so a weaker one may go sooner, and the last ones later. A method that has no value for it is given r²SCAN+rVV10's in the fates. Those and the uptakes are a freshly dosed layer's, before any co-reactant. A star marks what is bound to the surface, and ·H a molecule or ligand that has taken up a hydrogen.", "rates": {"about": "Rates are by transition-state theory, from each named method's energies on r²SCAN+rVV10's structures, with a value for each temperature. The spread is the range of the methods' logarithms. rev-vdW-DF2 and optB88-vdW are close kin, so their agreement shows little. Gases are ideal, with their translation, rigid rotation, symmetry number and spin. Calculated vibrations are r²SCAN+rVV10's harmonic ones, of the whole molecule and of the surface's light atoms that it engages. A small imaginary one counts as real, and any under 50 cm⁻¹ is raised to that. Vibrations from the clean face are r²SCAN+rVV10's harmonic ones for the same sort of state without the inhibitor, so they leave out any entropy that crowding takes. Estimated vibrations come from a rule of ours, which turns a gas's rigid motions into soft vibrations and is fitted to calculated ones, so their prefactors are only typical ones. On 919 calculated states, most of them outside that fit, it misses the free energy's thermal part by 12% on average (about 13-fold in a rate at 280 °C), and by far more with bulky ligands, so it's shifted to match a like calculated state where there is one. Every site is taken to cover 0.2 nm², to match the calculated one, to ignore its neighbours and to trap each molecule that strikes it while it's empty. Desorption follows from that by detailed balance. “At once” marks a constant over kT/h, about 10¹³ s⁻¹, where this theory fails and no spread is given. A reaction's rate is how fast an unreacted site is converted for good, if that were its only reaction. A product can fall back until its by-product leaves, or until a further step uses it up, which is assumed to take a second. Only the time that a site spends unreacted is counted, so a rate can exceed that step's. A reaction with no barrier, whose product lies below the bound molecule, is taken straight from the gas, with no wait as that molecule, so its rate is an upper limit. A layer's group that leaves as a molecule counts as lost only once it's in the gas. An H atom that splits off an arriving molecule on a metal is assumed not to return. The rate includes the wait for a molecule, so it can't exceed the collisions, and methods that all reach that limit may still differ on the barrier. Tunnelling, other conformers and a weakly bound molecule's free gliding are left out, so the spread isn't the whole error. These are single steps on an ideal face, and not rates of growth.", "celsius": [250, 400, 550], "pressures_Pa": {"precursor": 10, "inhibitor": 100, "co-reactant": 100}}, "surfaces": {"W(110)": {"is": "bare W(110)", "work_function_eV": {"r²SCAN+rVV10": 4.99}}, "SiO₂": {"is": "amorphous SiO₂ with 4.1 OH per nm²", "note": "This is one patch of 1.5 nm² of one glass, whose sites differ from each other and from other patches'. It has strained small rings, and hollows about 5 Å deep.", "slab's_band_edges_from_the_vacuum_eV": {"r²SCAN+rVV10": {"highest_filled": -8.15, "lowest_empty": -1.93}, "HSE06-D3(BJ)": {"highest_filled": -9.09, "lowest_empty": -1.75}}}}, "precursor_on_the_clean_surfaces": {"W(110)": {"cell": "1.13 nm², 64 atoms before the gas, 3×3 k-points and 510 eV", "doubts": ["Some of these results are doubtful; see the notes after them."], "whole_molecule": {"held_by": "4 bonds between its W and the face's W and 6 bonds between its Cl and the face's W", "shortest_distances_Å": {"its W to the face's W": 2.71, "its Cl to the face's W": 2.43}, "its_most_stretched_bond": "W–Cl, by 15%", "bader_charge_of_the_bound_molecule_e": -1.65, "binding_energy_eV": {"r²SCAN+rVV10": -6.14, "rev-vdW-DF2": -5.65, "optB88-vdW": -5.49, "spread": "0.65 eV (11%)"}, "vibrations": "calculated", "desorption": {"log10_prefactor_per_second_at_400_C": 18.1, "log10_rate_constant_per_second": {"r²SCAN+rVV10": [-39.7, -26.8, -18.6], "rev-vdW-DF2": [-35.1, -23.2, -15.7], "optB88-vdW": [-33.5, -22.0, -14.7], "spread": [6.2, 4.8, 3.9]}}}, "fastest_reaction_by_r²SCAN+rVV10_at_400_C": {"equation": "WCl₅ → WCl₄* + Cl*", "doubts": ["Some of these results are doubtful; see the notes after them."], "sort": "scission of its W–Cl bond", "bader_charge_of_the_gas's_atoms_at_its_end_e": -1.9, "vibrations": "calculated", "notes_on_the_results": {"doubts": ["No barrier was found on the path to its product, so its rate is an upper limit."]}}, "notes_on_the_results": {"doubts": ["The search for poses also met a reacted state (WCl₅ → WCl₃* + Cl* + Cl*) at about -7.0 eV in r²SCAN+rVV10, below the bound molecule and every product on the surface that is given. No path to it is given, so the molecule may be held more firmly than these values and rates suggest."]}}, "SiO₂": {"whole_molecule": {"held_by": "1 bond between its W and the face's O and 3 hydrogen bonds between its Cl and the face's H", "shortest_distances_Å": {"its W to the face's O": 2.2, "its Cl to the face's H": 2.15}, "its_most_stretched_bond": "W–Cl, by 5%", "bader_charge_of_the_bound_molecule_e": -0.04, "binding_energy_eV": {"r²SCAN+rVV10": -1.17, "rev-vdW-DF2": -0.98, "optB88-vdW": -1.15, "HSE06-D3(BJ)": -1.2, "spread": "0.22 eV (19%)"}, "vibrations": "calculated", "desorption": {"log10_prefactor_per_second_at_400_C": 17.8, "log10_rate_constant_per_second": {"r²SCAN+rVV10": [7.5, 9.8, 11.3], "rev-vdW-DF2": [9.3, 11.2, 12.4], "optB88-vdW": [7.7, 10.0, 11.4], "HSE06-D3(BJ)": [7.2, 9.6, 11.0], "spread": [2.1, 1.6, 1.4]}}}, "fastest_reaction_by_r²SCAN+rVV10_at_400_C": {"equation": "O–H* + WCl₅ → O–WCl₄* + HCl", "doubts": ["Some of these results are doubtful; see the notes after them."], "sort": "exchange of its Cl with the face's O–H", "lengths_at_its_top_Å": {"O–H, parting": 2.39, "H–Cl, forming": 1.3, "W–O, forming": 1.86}, "reaction_energy_with_the_by_product_in_the_gas_eV": {"r²SCAN+rVV10": -0.64, "rev-vdW-DF2": -0.42, "optB88-vdW": -0.58, "HSE06-D3(BJ)": -0.64, "spread": "0.22 eV (34%)"}, "the_same_with_the_product_settled_to_a_lower_form_which_the_rates_do_not_use_eV": {"r²SCAN+rVV10": -0.91, "rev-vdW-DF2": -0.72, "optB88-vdW": -0.87, "HSE06-D3(BJ)": -0.96, "spread": "0.24 eV (26%)"}, "desorption_barrier_of_the_by_product_eV": "The products lie under 0.1 eV higher apart than where the path ended, which may be a strained state.", "vibrations": "calculated", "log10_prefactor_per_second_at_400_C": 13.7, "notes_on_the_results": {"doubts": ["Another proposed path, which might be lower, came to nothing in DFT.", "Its saddle is very loose, or another motion's."]}}, "other_reactions": [{"equation": "WCl₅ → WCl₄* + Cl*"}]}}, "inhibitor_on_the_clean_surfaces": {"W(110)": {"cell": "1.13 nm², 64 atoms before the gas, 3×3 k-points and 540 eV", "whole_molecule": {"held_by": "2 bonds between its O and the face's W and 6 bonds between its C and the face's W", "shortest_distances_Å": {"its O to the face's W": 2.01, "its C to the face's W": 2.2}, "its_most_stretched_bond": "C–O, by 11%", "bader_charge_of_the_bound_molecule_e": -1.36, "binding_energy_eV": {"r²SCAN+rVV10": -3.12, "rev-vdW-DF2": -2.61, "optB88-vdW": -2.42, "spread": "0.70 eV (22%)"}, "vibrations": "calculated", "desorption": {"log10_prefactor_per_second_at_400_C": 20.3, "log10_rate_constant_per_second": {"r²SCAN+rVV10": [-9.7, -2.9, 1.3], "rev-vdW-DF2": [-4.7, 0.9, 4.4], "optB88-vdW": [-2.9, 2.3, 5.6], "spread": [6.8, 5.2, 4.3]}}}, "fastest_reaction_by_r²SCAN+rVV10_at_400_C": {"equation": "Hacac → C₅H₇O₂* + H*, by C–H scission", "doubts": ["Some of these results are doubtful; see the notes after them."], "sort": "scission of one of its C–H bonds", "lengths_at_its_top_Å": {"C–H, parting": 1.46}, "bader_charge_of_the_gas's_atoms_at_its_end_e": -1.91, "vibrations": "calculated", "log10_prefactor_per_second_at_400_C": 13.3, "notes_on_the_results": {"doubts": ["Its reaction energy is that of a lower form of the product, to which no way was calculated."]}}, "other_reactions": [{"equation": "Hacac → acac* + H*, by O–H scission"}]}, "SiO₂": {"whole_molecule": {"held_by": "1 hydrogen bond between its O and the face's H", "shortest_distances_Å": {"its O to the face's H": 1.67}, "bader_charge_of_the_bound_molecule_e": 0.05, "binding_energy_eV": {"r²SCAN+rVV10": -1.15, "rev-vdW-DF2": -1.07, "optB88-vdW": -1.32, "HSE06-D3(BJ)": -1.18, "ωB97M-V": -1.15, "spread": "0.25 eV (22%)"}, "vibrations": "calculated", "desorption": {"log10_prefactor_per_second_at_400_C": 17.9, "log10_rate_constant_per_second": {"r²SCAN+rVV10": [7.9, 10.2, 11.5], "rev-vdW-DF2": [8.7, 10.8, 12.1], "optB88-vdW": [6.3, 8.9, 10.5], "HSE06-D3(BJ)": [7.6, 9.9, 11.4], "ωB97M-V": [7.9, 10.2, 11.6], "spread": [2.4, 1.9, 1.6]}}}, "fastest_reaction_by_r²SCAN+rVV10_at_400_C": {"equation": "OH* + Hacac → acac* + H₂O", "doubts": ["Some of these results are doubtful; see the notes after them."], "sort": "condensation of its O–H with the face's O–H group", "lengths_at_its_top_Å": {"O–H, parting": 1.37, "Si–O, parting": 1.82, "H–O, forming": 1.07, "Si–O, forming": 1.77}, "desorption_barrier_of_the_by_product_eV": {"r²SCAN+rVV10": 0.53, "rev-vdW-DF2": 0.36, "optB88-vdW": 0.45, "HSE06-D3(BJ)": 0.33, "ωB97M-V": 0.49, "spread": "0.20 eV (38%)"}, "vibrations": "calculated", "log10_prefactor_per_second_at_400_C": 11.8, "notes_on_the_results": {"doubts": ["A stretch of its way has no located saddle, and a higher one may lie there."]}}, "other_reactions": [{"equation": "Hacac → acac* + H*, by O–H scission, opening one of the face's Si–O bonds", "notes_on_the_results": {"doubts": ["At 400 °C its product mostly falls back."]}}]}}, "inhibitor_layers": {"W(110)": {"form": "a layer of C₅H₇O₂ from Hacac, held by C–W and O–W bonds (Hacac → C₅H₇O₂* + ½ H₂)", "molecules_in_the_cell": 4, "molecules_per_nm2": 2.7, "height_Å": 4.1, "bonds_to_the_face": {"C–W": {"for_each_molecule": 4.0, "mean_Å": 2.34}, "O–W": {"for_each_molecule": 4.5, "mean_Å": 2.16}}, "share_of_the_face_hidden_from_above": 0.91, "widest_opening_from_above_Å": 1.3, "widest_opening_with_one_missing_Å": 5.1, "energy_of_adding_the_first_eV": {"r²SCAN+rVV10": -3.42, "rev-vdW-DF2": -3.03, "optB88-vdW": -3.04, "spread": "0.39 eV (11%)"}, "loss_by_H₂": {"equation": "C₅H₇O₂* + H₂ → Hacac + H*", "doubts": ["Some of these results are doubtful; see the notes after them."], "note": "In r²SCAN+rVV10 its top is crossed far faster than this, and the rate is set by the escape of what leaves.", "reaction_energy_with_the_by_product_adsorbed_eV": {"r²SCAN+rVV10": -0.29, "rev-vdW-DF2": -0.16, "optB88-vdW": -0.09, "spread": "0.20 eV (69%)"}, "reaction_energy_with_the_by_product_in_the_gas_eV": {"r²SCAN+rVV10": 2.28, "rev-vdW-DF2": 2.05, "optB88-vdW": 2.12, "spread": "0.23 eV (10%)"}, "vibrations": "calculated", "log10_rate_per_molecule_per_second": {"r²SCAN+rVV10": [-14.3, -7.2, -3.9], "rev-vdW-DF2": [-10.5, -5.3, -2.5], "optB88-vdW": [-10.8, -5.8, -2.9], "spread": [3.8, 1.9, 1.4]}, "notes_on_the_results": {"doubts": ["The layer is crowded, in that its weakest molecule gains 0.5 eV less than a lone one in r²SCAN+rVV10. Any one molecule's loss can relieve that, so a fast loss may only thin the layer."]}}}, "SiO₂": {"doubts": ["Some of these results are doubtful; see the notes after them."], "molecules_in_the_cell": 1, "molecules_per_nm2": 0.7, "height_Å": 4.3, "bonds_to_the_face": {"O–Si": {"for_each_molecule": 2.0, "mean_Å": 1.82}}, "hydrogen_bonds": {"the face's O–H to its O": {"for_each_molecule": 1.0, "mean_Å": 1.97}}, "share_of_the_face_hidden_from_above": 0.24, "widest_opening_from_above_Å": 8.0, "face's_protons_left_in_the_cell": {"O–H": 7}, "energy_of_adding_the_first_eV": {"r²SCAN+rVV10": -1.19, "rev-vdW-DF2": -1.0, "optB88-vdW": -1.19, "HSE06-D3(BJ)": -1.16, "ωB97M-V": -1.25, "spread": "0.25 eV (21%)"}, "notes_on_the_results": {"doubts": ["By r²SCAN+rVV10 this form wouldn't be taken up in 100 s at 100 Pa and then stay for a second, between 100 and 300 °C, so the layer may not form.", "The layer that we call full hides 24% of the face, not counting the face's own groups, and has an opening 8.0 Å wide. One more molecule can be added, and only our criterion on its energy stops the layer there."]}}}, "precursor_on_a_full_layer": {"W(110)": {"cell": "1.48 nm², with 140 atoms in the slab and its layer, 2×2 k-points and a cutoff of 540 eV", "doubts": ["Some of these results are doubtful; see the notes after them."], "whole_molecule": {"held_by": "the charge that it has traded with the surface, with no bond or hydrogen bond, going by distances", "shortest_distances_Å": {"its Cl to an inhibitor's H": 2.73}, "height_of_its_W_above_the_undisturbed_layer's_highest_heavy_atom_Å": 3.0, "bader_charge_of_the_bound_molecule_e": -0.56, "binding_energy_eV": {"r²SCAN+rVV10": -1.08, "rev-vdW-DF2": -0.87, "optB88-vdW": -1.09, "spread": "0.22 eV (20%)"}, "vibrations": "estimated", "desorption": {"log10_prefactor_per_second_at_400_C": 17.0, "log10_rate_constant_per_second": {"r²SCAN+rVV10": [7.9, 10.0, 11.2], "rev-vdW-DF2": [9.9, 11.5, 12.5], "optB88-vdW": [7.8, 9.9, 11.2], "spread": [2.1, 1.6, 1.3]}}}, "notes_on_the_results": {"doubts": ["The bound precursor is partly or wholly an ion, with no bond to the face or the layer. Such ions repel, so this binding holds only for about one to a cell, and doesn't show that they would fill the sites. No hybrid checked that transfer of charge, which semilocal functionals tend to overstate."]}}, "SiO₂": "It wasn't calculated, since this layer isn't shown to stay at any of these temperatures, by any of the methods."}, "precursor_on_a_layer_with_one_molecule_missing": {"W(110)": {"cell": "1.48 nm², with 126 atoms in the slab and its layer, 2×2 k-points and a cutoff of 540 eV", "not_searched": ["No further reaction was searched, since in the learned potential the precursor reacts freely with the face itself."], "whole_molecule": {"held_by": "bonding of its W to the face's W and bonding of its Cl to the face's W", "shortest_distances_Å": {"its Cl to the face's W": 2.46, "its W to the face's W": 2.65}, "height_of_its_W_above_the_undisturbed_layer's_highest_heavy_atom_Å": -1.1, "bader_charge_of_the_bound_molecule_e": -1.78, "binding_energy_eV": {"r²SCAN+rVV10": -6.14, "rev-vdW-DF2": -5.63, "optB88-vdW": -5.55, "spread": "0.59 eV (10%)"}, "vibrations": "estimated", "desorption": {"log10_prefactor_per_second_at_400_C": 17.6, "log10_rate_constant_per_second": {"r²SCAN+rVV10": [-40.3, -27.4, -19.2], "rev-vdW-DF2": [-35.3, -23.5, -16.1], "optB88-vdW": [-34.6, -22.9, -15.6], "spread": [5.7, 4.5, 3.6]}}}, "fastest_reaction_by_r²SCAN+rVV10_at_400_C": {"equation": "WCl₅ → WCl₄* + Cl*", "doubts": ["Some of these results are doubtful; see the notes after them."], "sort": "scission of its W–Cl bond", "lengths_at_its_top_Å": {"W–Cl, parting": 2.93}, "reaction_energy_eV": {"r²SCAN+rVV10": -5.87, "rev-vdW-DF2": -5.38, "optB88-vdW": -5.27, "spread": "0.60 eV (10%)"}, "vibrations": "from the clean face and estimated", "log10_prefactor_per_second_at_400_C": 13.2, "notes_on_the_results": {"doubts": ["By r²SCAN+rVV10 at 400 °C its product mostly falls back, so its rate rests on the assumed further step, and would be higher if that is quicker, as when its parts move apart on the metal or one of them desorbs."]}}}, "SiO₂": "It wasn't calculated, since this layer isn't shown to stay at any of these temperatures, by any of the methods."}, "comparison": {"about": "These are calculated steps on ideal slabs, and no forecast of whether or where a film grows, even where the methods agree. A rule that we built on such steps called 22 of 50 published cases of selective deposition rightly (44%), where always saying “no selectivity” gets 25. What follows comes from the same states as the rates above. The precursor's uptake is how often an empty site gains it for at least a second. Where the bound molecule stays that long, every collision is assumed to count, less any that a calculated saddle before that state turns back. Otherwise it's the collisions times the chance of its likeliest reaction that leaves its central atom there. It has a range where a product can fall back or carry that atom off, or where the whole molecule, if it ignored its neighbours, would fill most sites but leaves within a second, as the further step that uses that state up takes a second or no time. Where r²SCAN+rVV10 has a by-product leave within that second, its calculated exit is the further step, and gives no range. By our own criterion the inhibitor stays where a lone molecule takes the layer's form within 100 s at 100 Pa, and then can't return to the gas within a second. A form that loses an H to a metal, or an acidic one to a bare metallic nitride's N or a metal's adsorbed O (whose hop to the metal is assumed), stays instead unless it's over 0.2 eV uphill in free energy, with that H adsorbed or gone as H₂ at 0.1 Pa, and always where we lack the H's energy. The layer is then taken to be complete, unless heat removes one of its molecules, or takes one over the top of a scission on a metal (other than a β hydrogen's), within a second, which may only thin it, and the precursor then has no rate. Nor has it where a form that wouldn't last crosses such a top, or loses one of two fragments other than H, sooner than it returns to the gas. Otherwise, where no form stays the surface is taken to be clean, though a few molecules may still break there, and where only another form does, whose layer wasn't calculated, the precursor has no rate. A layer is full by our own cut-off on what a further molecule gains, and a missing molecule's site is as it was before the inhibitor came. Further bonds, cross-links and reactions of a molecule's leftover ligands are left out, and only a few sorts of loss were searched. A form that has given off a by-product is assumed not to return, though on a hydroxylated oxide it might, by taking a neighbouring OH's proton.", "the_inhibitor's_fate": {"W(110)": {"note": "These leave out its decomposition, which has no calculated rate.", "r²SCAN+rVV10": ["stays unless it decomposes", "stays unless it decomposes", "stays unless it decomposes"], "rev-vdW-DF2": ["stays unless it decomposes", "stays unless it decomposes", "stays unless it decomposes"], "optB88-vdW": ["stays unless it decomposes", "stays unless it decomposes", "stays unless it decomposes"]}, "SiO₂": {"r²SCAN+rVV10": ["doesn't stay", "doesn't stay", "doesn't stay"], "rev-vdW-DF2": ["doesn't stay", "doesn't stay", "doesn't stay"], "optB88-vdW": ["doesn't stay", "doesn't stay", "doesn't stay"], "HSE06-D3(BJ)": ["doesn't stay", "doesn't stay", "doesn't stay"], "ωB97M-V": ["reacts too slowly to stay", "doesn't stay", "doesn't stay"]}}, "log10_of_the_precursor's_uptake_on_W(110)_over_that_on_SiO₂": {"without the inhibitor": {"r²SCAN+rVV10": [0.1, 0.7, 1.2], "rev-vdW-DF2": [1.3, 2.0, 2.3], "optB88-vdW": [0.1, 0.7, 1.2], "spread": [1.2, 1.3, 1.1]}}, "at_400_C": {"the inhibitor": "By r²SCAN+rVV10, on W(110) the inhibitor stays unless it decomposes, and on SiO₂ it doesn't stay. On W(110) the layer's form comes from scission of its O–H bond, but a lone molecule mostly reacts by scission of one of its C–H bonds, from which no way to that form was calculated. On W(110) no rate is given for the layer's loss by heat. On SiO₂ the inhibitor would react in about 10^3.0 s, so a longer dose or a slightly lower barrier would leave some of it. The film's own surface is like W(110), so in this model further doses of the inhibitor would fare on the film as they do there.", "without the inhibitor": "By r²SCAN+rVV10, on W(110) the precursor binds by 6.1 eV and stays, and is assumed to be taken up at every collision, which is an upper limit, as any barrier on its way in is left out. On SiO₂ the precursor is taken up by reacting (O–H* + WCl₅ → O–WCl₄* + HCl), at about 10^3 s⁻¹. Its calculated uptake is within tenfold on the two by r²SCAN+rVV10 and optB88-vdW, but at least tenfold faster on W(110) by rev-vdW-DF2. It's over 1 s⁻¹ on both by all 3 methods."}}, "run_times": {"about": "Measured hours of all the calculations that this pair draws on, most of which other records share. A card is a GPU.", "programs": ["dft", "dft", "PET-MAD-S 1.6.0", "simple-dftd3 1.7"], "r²SCAN+rVV10": {"core_hours": 1122.81, "card_hours": 0.22}, "rev-vdW-DF2": {"core_hours": 109.01}, "optB88-vdW": {"core_hours": 111.53}, "HSE06-D3(BJ)": {"core_hours": 24.93, "card_hours": 0.06}, "ωB97M-V": {"core_hours": 0.38, "card_hours": 0.12}, "searches, and other runs": {"core_hours": 416.49, "card_hours": 0.24}}}